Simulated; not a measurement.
{"formula": "Zn(NH3)CO3", "space_group": "Pna2_1", "property": "shifts of the vibrations at Γ with pressure", "method": {"name": "harmonic modes at Γ, from force constants by displacements in r²SCAN+rVV10, in cells with 2% less and more volume, with the shape and atoms relaxed", "program": "The DFT code, with our own scripts for the modes and their slopes", "known_error": "In our tests on 14 insulators without moments, half of 62 measured slopes, all under 10 cm⁻¹ per GPa, were met within 0.4, and nine in ten within 1.1."}, "notes": ["A Grüneisen parameter is −d ln ν/d ln V, and a slope is that times the frequency over the bulk modulus, both at zero pressure and 0 K.", "Under 50 cm⁻¹ neither a Grüneisen parameter nor a slope counts as a value, since a small error in the forces can change them much.", "In our tests, two codes' Grüneisen parameters differed by up to 0.15 for lines above 170 cm⁻¹, and mostly by up to 0.4 for those from 90 to 150, and none under 90 was compared. For a line near 90 cm⁻¹ that pressure softens fast, they were −5.9 and −4.4.", "Polar modes are taken at their transverse frequencies.", "The remaining notes are on the crystal's structure and ground state.", "The gap in r²SCAN+rVV10 is typically 20 to 30% too narrow, by our tests."], "structure": {"cell": {"a": 9.197, "b": 7.544, "c": 5.256}, "sites": [["Zn", "4a", 0.1426, 0.1825, 0], ["C", "4a", 0.122, 0.8616, 0.2578], ["O", "4a", 0.0148, 0.1065, 0.7241], ["O", "4a", 0.1606, 0.7188, 0.3731], ["O", "4a", 0.218, 0.9687, 0.1745], ["N", "4a", 0.0607, 0.3455, 0.2605], ["H", "4a", 0.0446, 0.6304, 0.7112], ["H", "4a", 0.0612, 0.2818, 0.4321], ["H", "4a", 0.11, 0.4654, 0.2861]], "relaxed_in": "r²SCAN+rVV10", "starting_structure": "a calculated one from the Materials Project"}, "values": {"highest_mode_slope_cm-1_per_GPa": 1.8, "highest_mode_gruneisen_parameter": 0.01, "least_gruneisen_parameter_of_modes_from_50_cm-1": null, "modes": [{"frequency_cm-1": 45, "symmetry": "A2", "allowed_in": "Raman", "gruneisen_parameter": null, "slope_cm-1_per_GPa": null, "kinetic_energy_and_motion": "Zn 52%, O 28%"}, {"frequency_cm-1": 49, "symmetry": "A1", "allowed_in": "Raman and infrared", "gruneisen_parameter": null, "slope_cm-1_per_GPa": null, "kinetic_energy_and_motion": "Zn 54%, O 29%"}, {"frequency_cm-1": 70, "symmetry": "B2", "allowed_in": "Raman and infrared", "gruneisen_parameter": null, "slope_cm-1_per_GPa": null, "kinetic_energy_and_motion": "Zn 53%, O 35%"}, {"frequency_cm-1": 70, "symmetry": "B1", "allowed_in": "Raman and infrared", "gruneisen_parameter": 1.7, "slope_cm-1_per_GPa": 5.2, "kinetic_energy_and_motion": "Zn 48%, O 32%"}, {"frequency_cm-1": 77, "symmetry": "A1", "allowed_in": "Raman and infrared", "gruneisen_parameter": -0.2, "slope_cm-1_per_GPa": -0.6, "kinetic_energy_and_motion": "Zn 56%, O 30%"}, {"frequency_cm-1": 78, "symmetry": "B1", "allowed_in": "Raman and infrared", "gruneisen_parameter": -0.1, "slope_cm-1_per_GPa": -0.2, "kinetic_energy_and_motion": "Zn 38%, O 36%"}, {"frequency_cm-1": 81, "symmetry": "A2", "allowed_in": "Raman", "gruneisen_parameter": 0.8, "slope_cm-1_per_GPa": 2.9, "kinetic_energy_and_motion": "O 49%, Zn 27%"}, {"frequency_cm-1": 94, "symmetry": "A2", "allowed_in": "Raman", "gruneisen_parameter": 0.6, "slope_cm-1_per_GPa": 2.5, "kinetic_energy_and_motion": "O 55%, Zn 19%"}, {"frequency_cm-1": 102, "symmetry": "B2", "allowed_in": "Raman and infrared", "gruneisen_parameter": -0.3, "slope_cm-1_per_GPa": -1.5, "kinetic_energy_and_motion": "Zn 57%, O 36%"}, {"frequency_cm-1": 121, "symmetry": "B2", "allowed_in": "Raman and infrared", "gruneisen_parameter": null, "slope_cm-1_per_GPa": null, "kinetic_energy_and_motion": "O 74%; turns CO₃ groups"}, {"frequency_cm-1": 122, "symmetry": "A1", "allowed_in": "Raman and infrared", "gruneisen_parameter": null, "slope_cm-1_per_GPa": null, "kinetic_energy_and_motion": "O 78%"}, {"frequency_cm-1": 129, "symmetry": "A2", "allowed_in": "Raman", "gruneisen_parameter": -0.2, "slope_cm-1_per_GPa": -1.0, "kinetic_energy_and_motion": "Zn 57%, O 37%"}, {"frequency_cm-1": 135, "symmetry": "B1", "allowed_in": "Raman and infrared", "gruneisen_parameter": 1.1, "slope_cm-1_per_GPa": 6.5, "kinetic_energy_and_motion": "O 61%, Zn 28%"}, {"frequency_cm-1": 136, "symmetry": "A1", "allowed_in": "Raman and infrared", "gruneisen_parameter": null, "slope_cm-1_per_GPa": null, "kinetic_energy_and_motion": "O 64%"}, {"frequency_cm-1": 137, "symmetry": "B2", "allowed_in": "Raman and infrared", "gruneisen_parameter": 0.9, "slope_cm-1_per_GPa": 5.7, "kinetic_energy_and_motion": "O 46%, Zn 22%, N 20%"}, {"frequency_cm-1": 146, "symmetry": "A2", "allowed_in": "Raman", "gruneisen_parameter": -0.8, "slope_cm-1_per_GPa": -5.3, "kinetic_energy_and_motion": "O 41%, Zn 34%, N 17%"}, {"frequency_cm-1": 151, "symmetry": "B1", "allowed_in": "Raman and infrared", "gruneisen_parameter": null, "slope_cm-1_per_GPa": null, "kinetic_energy_and_motion": "O 78%; turns CO₃ groups"}, {"frequency_cm-1": 155, "symmetry": "A1", "allowed_in": "Raman and infrared", "gruneisen_parameter": 0.4, "slope_cm-1_per_GPa": 2.8, "kinetic_energy_and_motion": "N 42%, O 27%, Zn 16%"}, {"frequency_cm-1": 161, "symmetry": "A2", "allowed_in": "Raman", "gruneisen_parameter": 0.7, "slope_cm-1_per_GPa": 5.0, "kinetic_energy_and_motion": "N 43%, Zn 31%, H 18%; shifts NH₃ groups"}, {"frequency_cm-1": 164, "symmetry": "B2", "allowed_in": "Raman and infrared", "gruneisen_parameter": 1.0, "slope_cm-1_per_GPa": 7.3, "kinetic_energy_and_motion": "N 38%, O 31%, H 16%"}, {"frequency_cm-1": 178, "symmetry": "A1", "allowed_in": "Raman and infrared", "gruneisen_parameter": null, "slope_cm-1_per_GPa": null, "kinetic_energy_and_motion": "O 64%, N 18%; turns CO₃ groups"}, {"frequency_cm-1": 184, "symmetry": "B1", "allowed_in": "Raman and infrared", "gruneisen_parameter": 0.87, "slope_cm-1_per_GPa": 7.0, "kinetic_energy_and_motion": "N 49%, Zn 23%, H 23%; shifts NH₃ groups"}, {"frequency_cm-1": 187, "symmetry": "B2", "allowed_in": "Raman and infrared", "gruneisen_parameter": 1.61, "slope_cm-1_per_GPa": 13.3, "kinetic_energy_and_motion": "N 44%, O 30%; shifts NH₃ groups"}, {"frequency_cm-1": 196, "symmetry": "A2", "allowed_in": "Raman", "gruneisen_parameter": 1.15, "slope_cm-1_per_GPa": 9.9, "kinetic_energy_and_motion": "O 78%; turns CO₃ groups"}, {"frequency_cm-1": 197, "symmetry": "B1", "allowed_in": "Raman and infrared", "gruneisen_parameter": 0.91, "slope_cm-1_per_GPa": 7.9, "kinetic_energy_and_motion": "O 34%, N 32%, Zn 19%"}, {"frequency_cm-1": 205, "symmetry": "A1", "allowed_in": "Raman and infrared", "gruneisen_parameter": 1.15, "slope_cm-1_per_GPa": 10.4, "kinetic_energy_and_motion": "N 60%, H 21%; shifts NH₃ groups"}, {"frequency_cm-1": 206, "symmetry": "B1", "allowed_in": "Raman and infrared", "gruneisen_parameter": 1.02, "slope_cm-1_per_GPa": 9.3, "kinetic_energy_and_motion": "O 48%, N 34%"}, {"frequency_cm-1": 218, "symmetry": "A2", "allowed_in": "Raman", "gruneisen_parameter": 1.09, "slope_cm-1_per_GPa": 10.5, "kinetic_energy_and_motion": "N 48%, O 32%, H 17%; shifts NH₃ groups"}, {"frequency_cm-1": 221, "symmetry": "B2", "allowed_in": "Raman and infrared", "gruneisen_parameter": 0.86, "slope_cm-1_per_GPa": 8.4, "kinetic_energy_and_motion": "O 44%, N 34%"}, {"frequency_cm-1": 273, "symmetry": "A1", "allowed_in": "Raman and infrared", "gruneisen_parameter": null, "slope_cm-1_per_GPa": null, "kinetic_energy_and_motion": "H 69%; turns NH₃ groups"}, {"frequency_cm-1": 276, "symmetry": "B2", "allowed_in": "Raman and infrared", "gruneisen_parameter": null, "slope_cm-1_per_GPa": null, "kinetic_energy_and_motion": "H 92%; turns NH₃ groups"}, {"frequency_cm-1": 278, "symmetry": "B1", "allowed_in": "Raman and infrared", "gruneisen_parameter": null, "slope_cm-1_per_GPa": null, "kinetic_energy_and_motion": "H 92%; turns NH₃ groups"}, {"frequency_cm-1": 280, "symmetry": "A2", "allowed_in": "Raman", "gruneisen_parameter": null, "slope_cm-1_per_GPa": null, "kinetic_energy_and_motion": "H 88%; turns NH₃ groups"}, {"frequency_cm-1": 290, "symmetry": "B2", "allowed_in": "Raman and infrared", "gruneisen_parameter": 0.26, "slope_cm-1_per_GPa": 3.3, "kinetic_energy_and_motion": "O 59%, Zn 25%; shifts CO₃ groups"}, {"frequency_cm-1": 291, "symmetry": "A1", "allowed_in": "Raman and infrared", "gruneisen_parameter": 0.31, "slope_cm-1_per_GPa": 4.0, "kinetic_energy_and_motion": "O 44%, Zn 25%, H 21%"}, {"frequency_cm-1": 317, "symmetry": "B1", "allowed_in": "Raman and infrared", "gruneisen_parameter": 0.2, "slope_cm-1_per_GPa": 2.8, "kinetic_energy_and_motion": "O 56%, Zn 30%"}, {"frequency_cm-1": 319, "symmetry": "A2", "allowed_in": "Raman", "gruneisen_parameter": 0.55, "slope_cm-1_per_GPa": 7.7, "kinetic_energy_and_motion": "O 64%; shifts CO₃ groups"}, {"frequency_cm-1": 321, "symmetry": "B2", "allowed_in": "Raman and infrared", "gruneisen_parameter": 0.87, "slope_cm-1_per_GPa": 12.3, "kinetic_energy_and_motion": "O 73%; shifts CO₃ groups"}, {"frequency_cm-1": 331, "symmetry": "A1", "allowed_in": "Raman and infrared", "gruneisen_parameter": 0.52, "slope_cm-1_per_GPa": 7.6, "kinetic_energy_and_motion": "O 56%, Zn 26%"}, {"frequency_cm-1": 332, "symmetry": "A2", "allowed_in": "Raman", "gruneisen_parameter": 0.4, "slope_cm-1_per_GPa": 5.9, "kinetic_energy_and_motion": "O 66%, Zn 18%; shifts CO₃ groups"}, {"frequency_cm-1": 335, "symmetry": "B1", "allowed_in": "Raman and infrared", "gruneisen_parameter": 0.66, "slope_cm-1_per_GPa": 9.7, "kinetic_energy_and_motion": "O 70%; shifts CO₃ groups"}, {"frequency_cm-1": 378, "symmetry": "A1", "allowed_in": "Raman and infrared", "gruneisen_parameter": 0.49, "slope_cm-1_per_GPa": 8.2, "kinetic_energy_and_motion": "O 86%; turns CO₃ groups"}, {"frequency_cm-1": 381, "symmetry": "B1", "allowed_in": "Raman and infrared", "gruneisen_parameter": 0.55, "slope_cm-1_per_GPa": 9.3, "kinetic_energy_and_motion": "O 80%; turns CO₃ groups"}, {"frequency_cm-1": 381, "symmetry": "A2", "allowed_in": "Raman", "gruneisen_parameter": 0.34, "slope_cm-1_per_GPa": 5.7, "kinetic_energy_and_motion": "O 74%, Zn 21%; turns CO₃ groups"}, {"frequency_cm-1": 393, "symmetry": "B2", "allowed_in": "Raman and infrared", "gruneisen_parameter": 0.43, "slope_cm-1_per_GPa": 7.4, "kinetic_energy_and_motion": "O 70%, Zn 24%; turns CO₃ groups"}, {"frequency_cm-1": 452, "symmetry": "A1", "allowed_in": "Raman and infrared", "gruneisen_parameter": 0.65, "slope_cm-1_per_GPa": 13.0, "kinetic_energy_and_motion": "N 67%, Zn 17%, H 16%; shifts NH₃ groups"}, {"frequency_cm-1": 454, "symmetry": "A2", "allowed_in": "Raman", "gruneisen_parameter": 0.64, "slope_cm-1_per_GPa": 12.9, "kinetic_energy_and_motion": "N 64%, Zn 19%; shifts NH₃ groups"}, {"frequency_cm-1": 454, "symmetry": "B1", "allowed_in": "Raman and infrared", "gruneisen_parameter": 0.69, "slope_cm-1_per_GPa": 13.7, "kinetic_energy_and_motion": "N 67%, Zn 18%; shifts NH₃ groups"}, {"frequency_cm-1": 457, "symmetry": "B2", "allowed_in": "Raman and infrared", "gruneisen_parameter": 0.65, "slope_cm-1_per_GPa": 13.2, "kinetic_energy_and_motion": "N 67%, Zn 17%; shifts NH₃ groups"}, {"frequency_cm-1": 664, "symmetry": "B1", "allowed_in": "Raman and infrared", "gruneisen_parameter": -0.09, "slope_cm-1_per_GPa": -2.5, "kinetic_energy_and_motion": "H 85%; turns NH₃ groups"}, {"frequency_cm-1": 673, "symmetry": "B2", "allowed_in": "Raman and infrared", "gruneisen_parameter": -0.06, "slope_cm-1_per_GPa": -1.6, "kinetic_energy_and_motion": "H 86%; turns NH₃ groups"}, {"frequency_cm-1": 685, "symmetry": "A1", "allowed_in": "Raman and infrared", "gruneisen_parameter": 0.08, "slope_cm-1_per_GPa": 2.3, "kinetic_energy_and_motion": "H 84%; turns NH₃ groups"}, {"frequency_cm-1": 705, "symmetry": "A2", "allowed_in": "Raman", "gruneisen_parameter": 0.07, "slope_cm-1_per_GPa": 2.2, "kinetic_energy_and_motion": "H 78%; turns NH₃ groups"}, {"frequency_cm-1": 717, "symmetry": "A1", "allowed_in": "Raman and infrared", "gruneisen_parameter": 0.17, "slope_cm-1_per_GPa": 5.4, "kinetic_energy_and_motion": "H 56%, O 32%; turns NH₃ groups"}, {"frequency_cm-1": 729, "symmetry": "A2", "allowed_in": "Raman", "gruneisen_parameter": 0.28, "slope_cm-1_per_GPa": 9.2, "kinetic_energy_and_motion": "H 66%, O 21%; turns NH₃ groups"}, {"frequency_cm-1": 737, "symmetry": "B2", "allowed_in": "Raman and infrared", "gruneisen_parameter": 0.23, "slope_cm-1_per_GPa": 7.6, "kinetic_energy_and_motion": "O 62%, H 31%; bends CO₃ groups"}, {"frequency_cm-1": 742, "symmetry": "B2", "allowed_in": "Raman and infrared", "gruneisen_parameter": 0.03, "slope_cm-1_per_GPa": 1.0, "kinetic_energy_and_motion": "O 84%; bends CO₃ groups"}, {"frequency_cm-1": 743, "symmetry": "A2", "allowed_in": "Raman", "gruneisen_parameter": 0.03, "slope_cm-1_per_GPa": 0.8, "kinetic_energy_and_motion": "O 79%; bends CO₃ groups"}, {"frequency_cm-1": 746, "symmetry": "A1", "allowed_in": "Raman and infrared", "gruneisen_parameter": 0.13, "slope_cm-1_per_GPa": 4.4, "kinetic_energy_and_motion": "O 62%, H 30%; bends CO₃ groups"}, {"frequency_cm-1": 746, "symmetry": "B1", "allowed_in": "Raman and infrared", "gruneisen_parameter": 0.01, "slope_cm-1_per_GPa": 0.2, "kinetic_energy_and_motion": "O 87%; bends CO₃ groups"}, {"frequency_cm-1": 750, "symmetry": "A1", "allowed_in": "Raman and infrared", "gruneisen_parameter": 0.06, "slope_cm-1_per_GPa": 1.9, "kinetic_energy_and_motion": "O 90%; bends CO₃ groups"}, {"frequency_cm-1": 754, "symmetry": "B1", "allowed_in": "Raman and infrared", "gruneisen_parameter": 0.14, "slope_cm-1_per_GPa": 4.8, "kinetic_energy_and_motion": "O 89%; bends CO₃ groups"}, {"frequency_cm-1": 758, "symmetry": "A2", "allowed_in": "Raman", "gruneisen_parameter": 0.25, "slope_cm-1_per_GPa": 8.2, "kinetic_energy_and_motion": "O 76%, H 16%; bends CO₃ groups"}, {"frequency_cm-1": 762, "symmetry": "B2", "allowed_in": "Raman and infrared", "gruneisen_parameter": 0.18, "slope_cm-1_per_GPa": 6.0, "kinetic_energy_and_motion": "H 51%, O 38%; turns NH₃ groups"}, {"frequency_cm-1": 763, "symmetry": "B1", "allowed_in": "Raman and infrared", "gruneisen_parameter": 0.25, "slope_cm-1_per_GPa": 8.3, "kinetic_energy_and_motion": "H 83%; turns NH₃ groups"}, {"frequency_cm-1": 837, "symmetry": "A1", "allowed_in": "Raman and infrared", "gruneisen_parameter": -0.01, "slope_cm-1_per_GPa": -0.5, "kinetic_energy_and_motion": "C 78%, O 22%; bends CO₃ groups"}, {"frequency_cm-1": 839, "symmetry": "B1", "allowed_in": "Raman and infrared", "gruneisen_parameter": 0.0, "slope_cm-1_per_GPa": 0.0, "kinetic_energy_and_motion": "C 77%, O 23%; bends CO₃ groups"}, {"frequency_cm-1": 839, "symmetry": "B2", "allowed_in": "Raman and infrared", "gruneisen_parameter": 0.0, "slope_cm-1_per_GPa": -0.2, "kinetic_energy_and_motion": "C 77%, O 23%; bends CO₃ groups"}, {"frequency_cm-1": 840, "symmetry": "A2", "allowed_in": "Raman", "gruneisen_parameter": -0.01, "slope_cm-1_per_GPa": -0.5, "kinetic_energy_and_motion": "C 76%, O 22%; bends CO₃ groups"}, {"frequency_cm-1": 1095, "symmetry": "A2", "allowed_in": "Raman", "gruneisen_parameter": 0.06, "slope_cm-1_per_GPa": 2.9, "kinetic_energy_and_motion": "O 99%; stretches C–O symmetrically"}, {"frequency_cm-1": 1096, "symmetry": "B1", "allowed_in": "Raman and infrared", "gruneisen_parameter": 0.07, "slope_cm-1_per_GPa": 3.4, "kinetic_energy_and_motion": "O 100%; stretches C–O symmetrically"}, {"frequency_cm-1": 1105, "symmetry": "B2", "allowed_in": "Raman and infrared", "gruneisen_parameter": 0.07, "slope_cm-1_per_GPa": 3.6, "kinetic_energy_and_motion": "O 99%; stretches C–O symmetrically"}, {"frequency_cm-1": 1106, "symmetry": "A1", "allowed_in": "Raman and infrared", "gruneisen_parameter": 0.08, "slope_cm-1_per_GPa": 4.0, "kinetic_energy_and_motion": "O 99%; stretches C–O symmetrically"}, {"frequency_cm-1": 1270, "symmetry": "A1", "allowed_in": "Raman and infrared", "gruneisen_parameter": 0.03, "slope_cm-1_per_GPa": 1.7, "kinetic_energy_and_motion": "H 85%, N 15%; bends NH₃ groups"}, {"frequency_cm-1": 1270, "symmetry": "A2", "allowed_in": "Raman", "gruneisen_parameter": 0.03, "slope_cm-1_per_GPa": 1.5, "kinetic_energy_and_motion": "H 84%, N 15%; bends NH₃ groups"}, {"frequency_cm-1": 1286, "symmetry": "B1", "allowed_in": "Raman and infrared", "gruneisen_parameter": 0.15, "slope_cm-1_per_GPa": 8.6, "kinetic_energy_and_motion": "H 83%; bends NH₃ groups"}, {"frequency_cm-1": 1286, "symmetry": "B2", "allowed_in": "Raman and infrared", "gruneisen_parameter": 0.12, "slope_cm-1_per_GPa": 6.9, "kinetic_energy_and_motion": "H 84%; bends NH₃ groups"}, {"frequency_cm-1": 1410, "symmetry": "B1", "allowed_in": "Raman and infrared", "gruneisen_parameter": 0.07, "slope_cm-1_per_GPa": 4.6, "kinetic_energy_and_motion": "C 71%, O 25%; stretches C–O antisymmetrically"}, {"frequency_cm-1": 1432, "symmetry": "A1", "allowed_in": "Raman and infrared", "gruneisen_parameter": 0.16, "slope_cm-1_per_GPa": 10.0, "kinetic_energy_and_motion": "C 72%, O 26%; stretches C–O antisymmetrically"}, {"frequency_cm-1": 1453, "symmetry": "B2", "allowed_in": "Raman and infrared", "gruneisen_parameter": 0.09, "slope_cm-1_per_GPa": 5.5, "kinetic_energy_and_motion": "C 70%, O 25%; stretches C–O antisymmetrically"}, {"frequency_cm-1": 1468, "symmetry": "A2", "allowed_in": "Raman", "gruneisen_parameter": 0.15, "slope_cm-1_per_GPa": 9.4, "kinetic_energy_and_motion": "C 72%, O 27%; stretches C–O antisymmetrically"}, {"frequency_cm-1": 1474, "symmetry": "A1", "allowed_in": "Raman and infrared", "gruneisen_parameter": 0.1, "slope_cm-1_per_GPa": 6.7, "kinetic_energy_and_motion": "C 72%, O 26%; stretches C–O antisymmetrically"}, {"frequency_cm-1": 1522, "symmetry": "B2", "allowed_in": "Raman and infrared", "gruneisen_parameter": 0.12, "slope_cm-1_per_GPa": 8.3, "kinetic_energy_and_motion": "C 70%, O 28%; stretches C–O antisymmetrically"}, {"frequency_cm-1": 1526, "symmetry": "A2", "allowed_in": "Raman", "gruneisen_parameter": 0.16, "slope_cm-1_per_GPa": 10.8, "kinetic_energy_and_motion": "C 69%, O 27%; stretches C–O antisymmetrically"}, {"frequency_cm-1": 1539, "symmetry": "B1", "allowed_in": "Raman and infrared", "gruneisen_parameter": 0.16, "slope_cm-1_per_GPa": 10.6, "kinetic_energy_and_motion": "C 71%, O 29%; stretches C–O antisymmetrically"}, {"frequency_cm-1": 1633, "symmetry": "B1", "allowed_in": "Raman and infrared", "gruneisen_parameter": -0.06, "slope_cm-1_per_GPa": -4.6, "kinetic_energy_and_motion": "H 94%; bends NH₃ groups"}, {"frequency_cm-1": 1633, "symmetry": "A1", "allowed_in": "Raman and infrared", "gruneisen_parameter": -0.02, "slope_cm-1_per_GPa": -1.4, "kinetic_energy_and_motion": "H 94%; bends NH₃ groups"}, {"frequency_cm-1": 1636, "symmetry": "B2", "allowed_in": "Raman and infrared", "gruneisen_parameter": -0.08, "slope_cm-1_per_GPa": -6.0, "kinetic_energy_and_motion": "H 92%; bends NH₃ groups"}, {"frequency_cm-1": 1639, "symmetry": "A2", "allowed_in": "Raman", "gruneisen_parameter": -0.02, "slope_cm-1_per_GPa": -1.6, "kinetic_energy_and_motion": "H 91%; bends NH₃ groups"}, {"frequency_cm-1": 1669, "symmetry": "B2", "allowed_in": "Raman and infrared", "gruneisen_parameter": 0.08, "slope_cm-1_per_GPa": 5.6, "kinetic_energy_and_motion": "H 95%; bends NH₃ groups"}, {"frequency_cm-1": 1670, "symmetry": "A1", "allowed_in": "Raman and infrared", "gruneisen_parameter": 0.04, "slope_cm-1_per_GPa": 2.9, "kinetic_energy_and_motion": "H 95%; bends NH₃ groups"}, {"frequency_cm-1": 1671, "symmetry": "A2", "allowed_in": "Raman", "gruneisen_parameter": 0.04, "slope_cm-1_per_GPa": 2.9, "kinetic_energy_and_motion": "H 95%; bends NH₃ groups"}, {"frequency_cm-1": 1674, "symmetry": "B1", "allowed_in": "Raman and infrared", "gruneisen_parameter": 0.07, "slope_cm-1_per_GPa": 4.9, "kinetic_energy_and_motion": "H 95%; bends NH₃ groups"}, {"frequency_cm-1": 3363, "symmetry": "B2", "allowed_in": "Raman and infrared", "gruneisen_parameter": -0.02, "slope_cm-1_per_GPa": -2.6, "kinetic_energy_and_motion": "H 97%; stretches N–H symmetrically"}, {"frequency_cm-1": 3364, "symmetry": "B1", "allowed_in": "Raman and infrared", "gruneisen_parameter": -0.01, "slope_cm-1_per_GPa": -1.9, "kinetic_energy_and_motion": "H 97%; stretches N–H symmetrically"}, {"frequency_cm-1": 3368, "symmetry": "A1", "allowed_in": "Raman and infrared", "gruneisen_parameter": -0.01, "slope_cm-1_per_GPa": -1.1, "kinetic_energy_and_motion": "H 97%; stretches N–H symmetrically"}, {"frequency_cm-1": 3369, "symmetry": "A2", "allowed_in": "Raman", "gruneisen_parameter": -0.01, "slope_cm-1_per_GPa": -1.0, "kinetic_energy_and_motion": "H 97%; stretches N–H symmetrically"}, {"frequency_cm-1": 3441, "symmetry": "A1", "allowed_in": "Raman and infrared", "gruneisen_parameter": -0.06, "slope_cm-1_per_GPa": -8.8, "kinetic_energy_and_motion": "H 92%; stretches N–H antisymmetrically"}, {"frequency_cm-1": 3442, "symmetry": "A2", "allowed_in": "Raman", "gruneisen_parameter": -0.06, "slope_cm-1_per_GPa": -8.8, "kinetic_energy_and_motion": "H 92%; stretches N–H antisymmetrically"}, {"frequency_cm-1": 3444, "symmetry": "B2", "allowed_in": "Raman and infrared", "gruneisen_parameter": -0.04, "slope_cm-1_per_GPa": -6.7, "kinetic_energy_and_motion": "H 92%; stretches N–H antisymmetrically"}, {"frequency_cm-1": 3446, "symmetry": "B1", "allowed_in": "Raman and infrared", "gruneisen_parameter": -0.04, "slope_cm-1_per_GPa": -6.6, "kinetic_energy_and_motion": "H 92%; stretches N–H antisymmetrically"}, {"frequency_cm-1": 3490, "symmetry": "A1", "allowed_in": "Raman and infrared", "gruneisen_parameter": 0.02, "slope_cm-1_per_GPa": 2.7, "kinetic_energy_and_motion": "H 92%; stretches N–H antisymmetrically"}, {"frequency_cm-1": 3492, "symmetry": "A2", "allowed_in": "Raman", "gruneisen_parameter": 0.02, "slope_cm-1_per_GPa": 3.3, "kinetic_energy_and_motion": "H 92%; stretches N–H antisymmetrically"}, {"frequency_cm-1": 3494, "symmetry": "B1", "allowed_in": "Raman and infrared", "gruneisen_parameter": 0.01, "slope_cm-1_per_GPa": 1.6, "kinetic_energy_and_motion": "H 92%; stretches N–H antisymmetrically"}, {"frequency_cm-1": 3497, "symmetry": "B2", "allowed_in": "Raman and infrared", "gruneisen_parameter": 0.01, "slope_cm-1_per_GPa": 1.8, "kinetic_energy_and_motion": "H 92%; stretches N–H antisymmetrically"}], "bulk_modulus_GPa": 23, "percent_change_of_axes_for_1_percent_of_volume": {"a": 0.35, "b": -0.07, "c": 0.73}}, "ground_state": {"method": "r²SCAN+rVV10", "program": "dft", "energy_above_hull_meV_per_atom": 3, "magnetic_order": "none"}, "notes_on_the_results": {"notes": ["The lines at 45, 70, 121, 122, 136, 151, 178, 273, 276, 278 and 280 cm⁻¹ move too unevenly on the two sides to have a single slope. Squeezing and stretching give Grüneisen parameters of −0.22 and −6.40 at 45 cm⁻¹; 1.48 and −0.99 at 70 cm⁻¹; 0.24 and −1.84 at 121 cm⁻¹; 1.31 and −0.24 at 122 cm⁻¹; 1.77 and 0.37 at 136 cm⁻¹; 0.67 and −0.73 at 151 cm⁻¹; 1.27 and 0.41 at 178 cm⁻¹; 0.94 and 0.36 at 273 cm⁻¹; 1.08 and 0.25 at 276 cm⁻¹; 1.14 and 0.39 at 278 cm⁻¹; 1.09 and 0.40 at 280 cm⁻¹. Any other figure for such a line is the mean of the two sides', and counts as no value.", "A separate calculation of its harmonic spectrum, by frozen waves, found no imaginary mode at its own wavevectors."]}, "run_times": {"this_property": ["r²SCAN+rVV10 relaxation in a fixed cell, 8 runs (36 atoms, 120 k-points): from 25 s (2 steps) to 58 s (7 steps) on 16 vCPUs (AMD EPYC), summing to 5.4 min.", "r²SCAN+rVV10 finite-difference Γ-point phonons with their ground state, 3 runs (36 atoms, 45 k-points): 8.0 to 9.4 min each on 16 vCPUs (Intel Xeon), summing to 27 min.", "Together these used 8.5 vCPU-hours."]}}